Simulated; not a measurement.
{"material": "amorphous In₇₁Zn₂₉ oxide", "nominal_atomic_percent": {"In": 30.15, "O": 57.54, "Zn": 12.31}, "how_its_cells_were_made": "The learned potential PET-MAD-S 1.6 cooled 6 melts of about 99 atoms (starting temperature 3100 to 3400 K) at 68 to 210 K/ps, with its pressure corrected to DFT's, to 45% of their starting temperature, and then to 300 K in a few ps. VASP, in r²SCAN+rVV10 without spin, then relaxed each glass's atoms and volume at 0 K. Springs kept the hot anions from pairing. So fast a quench leaves more disorder than a real glass has, and the composition may really crystallise or unmix.", "cells": 6, "density": {"method": "The volume that VASP's r²SCAN+rVV10 gave after the learned potential's quench.", "known_error": "It was 4% from the measured density (root mean square) in 45 oxide glasses and dense films.", "g_per_cm3": 6.62}, "thermal_conductivity": {"method": "Calculated by the harmonic theory of Allen and Feldman, in r²SCAN+rVV10 without spin, by our plane-wave PAW DFT code. That relaxed each cell's atoms again at its volume, to 0.003 eV/Å, and found its force constants by perturbation theory, at 500 eV and Γ. They were interpolated to 4×4×4 wavevectors, with the long-ranged forces of the Born charges. A mode's diffusivity sums its couplings to the others by the heat flux, and we gave that sum's delta function a Gaussian's standard deviation of 0.95 to 1 meV, which is four spacings of the lower half of the modes. The modes have Bose–Einstein statistics, and the structure is frozen at every temperature. Anharmonicity, the long free paths of sound waves, any electrons' heat and a film's interfaces are left out.", "known_error": "It usually reads low, and it failed its check on films. For about 55 bulk oxide glasses at room temperature, it gave a median 0.8 of the measured value, and 0.65 to 1.1 for eight in ten. About a quarter of those were measured as diffusivities, which we multiplied by our own heat capacities. For 19 oxide and nitride films the median was 0.8 too, but that range was 0.5 to 1.6, and it predicted the changes between one laboratory's films no better than assuming none. In–Zn and In–Ga–Zn oxides read 0.45 to 0.75, and no oxide of Hf or Zr could be checked. Other temperatures are nearly unchecked, and the cold values can be much lower still, as Si₃N₄'s was at 100 K.", "numerical_tests": "In tests on three to fourteen oxide cells each, other k-points, a higher cutoff or HSE06 moved the value at 300 K by under 2%. Twice the atoms moved Al₂O₃'s by 2%, and SiO₂'s by −1 ± 8%. VASP's force constants, with our own sum, agreed within 3% in two cells.", "cautions": ["Some of these results are doubtful; see the notes after them."], "at_300_k_w_per_m_k": 0.816, "its_standard_error_over_the_cells": 0.02, "by_cell_at_300_k_w_per_m_k": {"1": 0.827, "2": 0.787, "3": 0.883, "4": 0.819, "5": 0.799, "6": 0.778}, "thermal_diffusivity_at_300_k_mm2_per_s": 0.319, "by_temperature_w_per_m_k": {"100 K": 0.471, "150 K": 0.612, "200 K": 0.707, "250 K": 0.772, "300 K": 0.816, "400 K": 0.867, "500 K": 0.895, "600 K": 0.911}, "notes_on_the_results": {"cautions": ["In cell 1, the Bragg reflections are near or over our limit for a glass, so there may be some crystalline order.", "In cell 4, some interpolated modes away from Γ are imaginary, and are left out."]}}, "minimum_thermal_conductivity": {"method": "Cahill and Pohl's formula, for comparison, with the speeds of sound from Voigt's averages of VASP's r²SCAN+rVV10 elastic constants. For those a learned potential proposed how the ions follow a strain.", "known_error": "For about 75 oxides and nitrides, the value at 300 K was a median 1.0 times the measured one, and 0.7 to 1.6 for eight in ten. Such cells' Young's moduli average about a fifth under the measured ones, so the speeds are probably a tenth low.", "longitudinal_and_transverse_speeds_km_per_s": [4.95, 2.42], "at_300_k_w_per_m_k": 0.88, "at_high_temperature_w_per_m_k": 0.98}, "thermodynamics": {"method": "Our harmonic sums over the same r²SCAN+rVV10 modes of our DFT code, at constant volume.", "known_error": "They weren't checked against measurements. They leave out anharmonicity, expansion, the glass transition and the configurational entropy.", "heat_capacity_j_per_g_k": {"100 K": 0.179, "150 K": 0.257, "200 K": 0.316, "250 K": 0.357, "300 K": 0.386, "400 K": 0.421, "500 K": 0.441, "600 K": 0.452}, "vibrational_entropy_at_300_k_j_per_k_and_mole_of_atoms": 22.9, "zero_point_energy_mev_per_atom": 58.6}, "vibrations": {"method": "Our sums over the same harmonic r²SCAN+rVV10 modes and Allen–Feldman diffusivities of our DFT code, with the cells pooled. A participation ratio is 1 where all atoms share a mode's energy equally.", "known_error": "They weren't checked against measurements. In four cells of various glasses, VASP's wavenumbers agreed within about 5 cm⁻¹ (root mean square). So small a cell describes the lowest band poorly, and overstates a localised mode's participation ratio.", "columns": ["per cent of the modes", "their mean diffusivity in mm²/s", "per cent of the conductivity at 300 K", "their mean participation ratio at Γ", "per cent of the infrared intensity at Γ, by the Born charges of every cell"], "by_wavenumber_per_cm": {"0 to 50": [2.1, 0.837, 6.9, 0.2, 0.3], "50 to 100": [10.3, 0.463, 18.4, 0.3, 1.2], "100 to 150": [13.4, 0.409, 20.8, 0.32, 2.1], "150 to 200": [9.9, 0.38, 13.9, 0.36, 4.0], "200 to 250": [8.3, 0.251, 7.4, 0.35, 5.5], "250 to 300": [6.9, 0.171, 4.0, 0.3, 10.1], "300 to 350": [6.8, 0.223, 4.9, 0.27, 14.6], "350 to 400": [6.8, 0.26, 5.3, 0.27, 19.8], "400 to 450": [7.2, 0.281, 5.6, 0.28, 18.0], "450 to 500": [7.4, 0.27, 5.1, 0.28, 9.7], "500 to 550": [6.8, 0.236, 3.8, 0.27, 6.2], "550 to 600": [6.4, 0.187, 2.6, 0.21, 4.0], "600 to 650": [4.8, 0.119, 1.1, 0.14, 2.6], "650 to 700": [2.7, 0.057, 0.3, 0.07, 1.7], "700 to 750": [0.2, 0.031, 0.0, 0.05, 0.1], "750 to 800": [0.1, 0.0, 0.0, 0.02, 0.0]}}, "dielectric_response": {"method": "Perturbation theory in r²SCAN+rVV10 by our DFT code, on a shifted 2×2×2 mesh, with the ions' part from the harmonic modes at Γ. One soft mode can dominate that part in a cell, so these are medians over every cell.", "known_error": "These weren't themselves checked against measurements. In 356 oxide cells both constants were a median 2% above those of a method in VASP, whose static constant erred by about 25% against measured oxides. That one was 1.6 to 1.8 times too high for five of nine films with much La or Zr, and only 0.4 to 0.6 of the four highest measured constants, those of Nb₂O₅, SrTa₂O₆, LaLuO₃ and a bismuth borate.", "electronic_dielectric_constant": 4.56, "static_dielectric_constant": 15.9, "mean_born_charges_e": {"In": 3.24, "O": -2.15, "Zn": 2.14}}, "notes_on_the_results": {"remarks": ["2 of the 6 melts showed Bragg peaks at first, and ended amorphous only when cooled again, faster."]}, "run_times": ["r²SCAN+rVV10 relaxation, perturbation theory with a field and Allen–Feldman sums in our DFT code, 6 runs (99 to 101 atoms): 637 to 935 s each on 16 vCPUs (AMD EPYC)."]}